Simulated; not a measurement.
{"formula": "As2O5", "space_group": "P2_12_12_1", "property": "point defect", "of": {"defect": "interstitial Cu"}, "method": {"name": "r²SCAN supercell at one k-point, searched from several starting structures in PBEsol, corrected for its size, and set against HSE06's band edges", "program": "VASP 6.6.1, with our DFT code for the band edges and the permittivity, and pydefect 0.10.1 for the correction", "known_error": "Twenty-nine levels of Ti to Cu, nearly all in tetrahedral semiconductors, were 0.2 eV from measured ones on average, but both in gaps of over 3.5 eV were 0.8 too high; formation energies were 0.5 eV off for Schottky and Frenkel pairs, nearly all in halides, and a like calculation of neutral oxygen vacancies was 0.8 eV off."}, "notes": ["Charges from +3 to −1 were calculated, in a supercell of 84 atoms whose images lie 9.7 Å apart. There, at one mean-value k-point, away from Γ, VASP relaxed 14 defect structures with PBEsol, and then, with r²SCAN, the best at each charge that the defect held. A relaxation stops, often at its first step in the second functional, once it is predicted to gain under 4 meV more in the first or 8 meV in the second, and that gain is counted. One that runs out of steps may have up to 50 meV left. The size correction (after Kumagai and Oba) uses a static permittivity of 7.9 to 10.5 by axis.", "Each charge's spin was chosen at a k-point that splits degenerate levels, and in PBEsol unless another came close there, so a higher one may be the true one. Only its likeliest places were calculated, so a lower one may have been missed. Only the nearest neighbours are listed, so longer bonds may be left out.", "The remaining notes are on the crystal's structure and ground state.", "The gap in r²SCAN is typically 20 to 30% too narrow, by our tests."], "caution": "Some of these results are doubtful; see the notes after them.", "values": {"stable_charges": null, "transition_levels": null, "formation_energy_with_fermi_level_at_valence_band_top_eV": null, "formation_energy_with_fermi_level_in_mid_gap_eV": null}, "structure": {"cell": {"a": 4.643, "b": 8.49, "c": 8.692}, "sites": [["As", "4a", 0.1156, 0.0326, 0.284], ["As", "4a", 0.1221, 0.6528, 0.902], ["O", "4a", 0.0492, 0.0049, 0.4748], ["O", "4a", 0.0965, 0.3161, 0.5408], ["O", "4a", 0.1392, 0.1088, 0.7538], ["O", "4a", 0.1755, 0.52, 0.3306], ["O", "4a", 0.2109, 0.2233, 0.2525]], "relaxed_in": "r²SCAN", "starting_structure": "a measured one from the Crystallography Open Database"}, "ground_state": {"method": "r²SCAN", "program": "our DFT code", "energy_above_hull_meV_per_atom": 0, "magnetic_order": "none"}, "notes_on_the_results": {"notes": ["The band edges are HSE06's, by our DFT code, 3.8 eV apart. Aligned by the mean electrostatic potential, HSE06's valence-band top lies 0.91 eV below r²SCAN's, and its conduction-band bottom 0.38 eV above r²SCAN's, whose gap is 2.48 eV with the supercell's settings. Unless it is said below, a deep level stays put while those edges move, so its depth changes by that edge's shift.", "The defect's levels aren't settled, since at a charge of +3 a run didn't finish or didn't settle.", "The study goes on without counting those runs of the defect, so none of the numbers below is settled. As the Fermi level rises through the gap, the defect's charge goes from +2 to +1, then 0. (+2/+1) lies 1.66 eV above the valence-band top and 2.10 eV below the conduction-band bottom. (+1/0) isn't settled: at a charge of 0, not every starting structure settled in the search for a distortion that traps its electron. It isn't known whether the defect can turn negative.", "At a charge of +1, it has 4 O at 2.02 to 2.27 Å. At a charge of +2, with one unpaired electron and 72% of the atoms' spin on one Cu, it has 4 O at 1.95 to 2.06 Å.", "Formation energy, not settled: 0.68 eV with the Fermi level in mid-gap (−2.87 eV at the valence-band top and 2.49 eV or less at the conduction-band bottom), with a chemical potential, counted from the element at 0 K, of −0.92 eV for Cu, in equilibrium with solid AsO₂ from the Materials Project and solid CuAs₂O₆ from Alexandria. By these energies the crystal can't form from O₂ at 1000 K and 1 bar (−1.10 eV for O), so the growth that needs the least of that gas is taken, whether or not it is the best. Where the energy is below zero, the defect would form until it had moved the Fermi level.", "At a charge of +2 the defect can capture an electron from the conduction-band bottom, which frees 2.10 eV. Its luminescence isn't settled, since its levels aren't, so these numbers are only for information. The atoms then move, by 2.2 amu^½ Å in mass-weighted distance, and give 0.68 eV to phonons, so the emission peaks at 1.43 eV. Of that relaxation, 0.33 eV is the correction for the cell's size, mostly for the ions' polarisation beyond it. The motion and its forces are only those within the cell. By the forces that set off that motion, the phonons' mean energy is 67 meV, and so the Huang–Rhys factor is 10. That makes the band 0.50 eV wide at half its height in the cold, and 0.54 eV at 300 K. The two states' parabolas cross 0.75 eV up, which is the classical barrier to capture without light. Any error in HSE06's gap passes into these energies.", "At a charge of +3 at least one starting structure didn't settle, or rearranged the whole cell, and is left out. Where Cu has a partly filled d or f shell, its levels are less sure, since r²SCAN misplaces such a shell.", "These further numbers aren't settled. With a calculated band mass of 0.41 free-electron masses, a hydrogen-like model would bind the electron at a charge of 0 by roughly 0.071 eV."]}, "run_times": {"this_property": ["Our DFT code, r²SCAN single point (28 atoms, 45 k-points): 20 s on 4 vCPUs (Intel Xeon).", "Our DFT code, HSE06 single point (28 atoms, 45 k-points): 86 s on 16 vCPUs (AMD EPYC).", "Our DFT code, r²SCAN single point with band energies (28 atoms, 72 k-points, bands at 4 k-points): 37 s on 4 vCPUs (Intel Xeon).", "Our DFT code, r²SCAN DFPT Γ-point phonons, permittivity and Born charges with their ground state (28 atoms, 54 k-points, further k-points of its own for the field's response): 2.8 min on 16 vCPUs (AMD EPYC).", "pydefect, finite-size charge corrections, 18 runs: 2 to 3 s each on 4 vCPUs (AMD EPYC), summing to 43 s.", "Its runs, timed or not, include those on the perfect crystal, and any on an element, but not those behind its hull of competing phases."]}}